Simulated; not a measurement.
{"formula": "VNi5Ir6", "space_group": "Immm", "property": "orbital make-up of the electronic states", "method": {"name": "r²SCAN, with Löwdin's projections of the states", "program": "our DFT code", "known_error": "In our tests on 61 crystals, our DFT code and VASP agreed within 0.05 eV on a centre and 1 point on a share nine times in ten, but another choice of orbitals often changes a share by 10 to 60% of itself, and typically moves a centre by 0.1 eV, or by 0.3 for an early metal's d and 0.7 for a metal's p."}, "notes": ["Our DFT code projects the states on free atoms' orbitals, made orthogonal by Löwdin's method, and our own script averages over energy, so counts and shares are approximate.", "A shell's centre is the mean energy of the middle 80% of its filled states, over all its element's atoms, and its marks are the means around their 10% and 90% points. Its count includes its share of the bonds, so a formally empty shell has one too.", "Energies are from the Fermi level, and states are counted down to −12 eV, or −17 for V 3d. A shell may have gaps between its marks, so its centre is a mean and needn't be a level. Weight in a distant band can pull a mark far out, and the centre too.", "Densities of states are of both spins, and are converged to about 5%, except beside narrow peaks and in dips. Those at the Fermi level are averaged over about 0.1 eV, so beside a steep edge they take in its tail.", "The rest of the states lies in shells that aren't named, such as most elements' outer s, or in no orbital, as between the atoms. Most metals' empty p shells aren't projected on, so their neighbours' counts and shares take in part of that weight.", "These states are calculated without spin–orbit coupling, which would split Ir 5d."], "caution": "The crystal's structure or ground state is in some doubt; see the notes after the results.", "structure": {"cell": {"a": 3.778, "b": 7.08, "c": 11.322}, "sites": [["V", "2a", 0, 0, 0], ["Ni", "2d", 0.5, 0, 0.5], ["Ni", "4i", 0, 0, 0.3345], ["Ni", "4j", 0.5, 0, 0.1615], ["Ir", "4h", 0, 0.2487, 0.5], ["Ir", "8l", 0, 0.2492, 0.1675]], "relaxed_in": "r²SCAN", "starting_structure": "a calculated one from the Alexandria database"}, "values": {"filled_shells": {"V 3d": {"electrons_per_atom": 3.9, "centre_eV": -2.71, "lower_mark_eV": -5.7, "upper_mark_eV": -0.5}, "Ni 3d": {"electrons_per_atom": 8.7, "centre_eV": -2.19, "lower_mark_eV": -4.5, "upper_mark_eV": -0.6}, "Ir 5d": {"electrons_per_atom": 8.0, "centre_eV": -3.59, "lower_mark_eV": -6.1, "upper_mark_eV": -0.7}}, "states_at_the_fermi_level_per_eV_per_atom": 0.93, "mean_states_per_eV_per_atom_in_ranges_from_the_fermi_level": {"−1.5 to 0 eV": 1.41, "−0.3 to 0 eV": 1.14, "0 to 0.3 eV": 0.88, "0 to 1.5 eV": 0.88}, "shares_at_the_fermi_level_percent": {"Ir 5d": 48, "Ni 3d": 38, "V 3d": 6, "the rest": 8}, "states_at_the_fermi_level_per_eV_per_atom_of_its_element": {"V 3d": 0.66, "Ni 3d": 0.86, "Ir 5d": 0.89}}, "ground_state": {"method": "r²SCAN", "program": "our DFT code", "energy_above_hull_meV_per_atom": 83, "magnetic_order": "ferrimagnetic"}, "notes_on_the_results": {"notes": ["Within 1.5 eV of the Fermi level the density of states, per eV and atom and averaged over about 0.1 eV, is highest (1.76) at the lower end of that range. Within 1.5 eV of the Fermi level it is lowest (0.61) at +1.05 eV.", "The remaining notes are on the crystal's structure and ground state.", "DFT often gives a metal weak moments that the real one lacks, so this one's may not be real."]}, "run_times": {"this_property": ["Our DFT code, r²SCAN single point with density of states (12 atoms, 11×11×11 k-mesh, 20×20×20 k-mesh for the density of states, spin-polarised): 2.6 min on 16 vCPUs (AMD EPYC)."]}}